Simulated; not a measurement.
{"formula": "Cs4B9S9", "space_group": "P-1", "property": "relaxed structure and formation energy", "method": {"name": "r²SCAN", "program": "dft", "known_error": "On compounds other than oxides and halides in our tests, it missed measured formation enthalpies by 0.06 eV per atom and volumes by 1.6% on average. Its competing phases and elements may have used one too. Put on one zero, their energies agreed within 0.13 meV per atom in nine of ten, but about one magnetic run in fifty ended in another state."}, "notes": ["The hull is built from a list of measured and predicted phases of these elements, in the same method. Most of those were relaxed by a learned potential and then loosely by DFT, which in a few left the potential's cell as it was.", "A label such as Cs1 counts that element's sites, in the structure's order.", "The formation energy is relative to bcc Cs, α-rhombohedral B and orthorhombic S₈.", "Our list of phases has no other structure of this formula, so none was compared.", "The gap in r²SCAN is typically 20 to 30% too narrow, by our tests."], "structure": {"cell": {"a": 10.432, "b": 10.465, "c": 10.966, "alpha": 103.44, "beta": 92.16, "gamma": 109.7}, "sites": [["Cs", "2i", 0.0108, 0.1492, 0.3786], ["Cs", "2i", 0.3706, 0.1137, 0.13], ["Cs", "2i", 0.3821, 0.3156, 0.7594], ["Cs", "2i", 0.3787, 0.7445, 0.5297], ["B", "2i", 0.024, 0.3787, 0.8772], ["B", "2i", 0.0315, 0.6618, 0.98], ["B", "2i", 0.0413, 0.4906, 0.1456], ["B", "2i", 0.1332, 0.5615, 0.9179], ["B", "2i", 0.1395, 0.454, 0.0222], ["B", "2i", 0.1414, 0.628, 0.0843], ["B", "2i", 0.1793, 0.8522, 0.3007], ["B", "2i", 0.2302, 0.8237, 0.8565], ["B", "2i", 0.2574, 0.4288, 0.2501], ["S", "2i", 0.0107, 0.232, 0.7362], ["S", "2i", 0.0851, 0.8353, 0.9433], ["S", "2i", 0.1079, 0.4749, 0.2985], ["S", "2i", 0.2577, -0.0007, 0.4314], ["S", "2i", 0.2688, 0.6593, 0.8333], ["S", "2i", 0.2823, 0.776, 0.1935], ["S", "2i", 0.2864, 0.4115, 0.0812], ["S", "2i", 0.3296, 0.9651, 0.7981], ["S", "2i", 0.3697, 0.4067, 0.3607]], "relaxed_in": "r²SCAN", "before_relaxation": {"source": "a measured one from the Crystallography Open Database", "space_group": "P-1", "cell": {"a": 10.33, "b": 10.369, "c": 10.833, "alpha": 103.64, "beta": 91.91, "gamma": 109.51}, "sites": [["Cs", "2i", 0.0098, 0.1506, 0.3808], ["Cs", "2i", 0.3697, 0.1149, 0.1293], ["Cs", "2i", 0.3788, 0.3165, 0.7542], ["Cs", "2i", 0.3806, 0.7461, 0.5298], ["B", "2i", 0.0246, 0.3765, 0.8761], ["B", "2i", 0.0317, 0.6633, 0.98], ["B", "2i", 0.0418, 0.4917, 0.1468], ["B", "2i", 0.1354, 0.5614, 0.917], ["B", "2i", 0.1418, 0.453, 0.0229], ["B", "2i", 0.1433, 0.629, 0.0852], ["B", "2i", 0.1804, 0.8552, 0.3044], ["B", "2i", 0.2309, 0.825, 0.8549], ["B", "2i", 0.2569, 0.4275, 0.2543], ["S", "2i", 0.0108, 0.2277, 0.7343], ["S", "2i", 0.0841, 0.8374, 0.9424], ["S", "2i", 0.1067, 0.4766, 0.3028], ["S", "2i", 0.2594, 0.0034, 0.4343], ["S", "2i", 0.2711, 0.6596, 0.8311], ["S", "2i", 0.2852, 0.7781, 0.1944], ["S", "2i", 0.2891, 0.4109, 0.0837], ["S", "2i", 0.332, 0.9679, 0.7973], ["S", "2i", 0.3682, 0.4041, 0.3658]]}}, "values": {"formation_energy_eV_per_atom": -0.905, "energy_above_hull_meV_per_atom": 0, "cohesive_energy_eV_per_atom": 4.77, "band_gap_eV": 3.46, "gap_is_direct": true, "least_direct_gap_eV": 3.46, "density_g_per_cm3": 2.8, "volume_Å3_per_atom": 24.71, "magnetic_order": "none", "dimensions_of_bonding": 3, "is_polar": false, "nearest_neighbours_Å": {"B–B": 1.76, "B–S": 1.76, "Cs–S": 3.47}, "neighbours": {"Cs1 and Cs4": "8 S at 3.47 to 3.90 Å and 2 B at 3.66 to 3.80 Å [more B from 3.98 Å]", "Cs2": "8 S at 3.49 to 3.86 Å and 3 B (1 at 3.58, 1 at 3.74 and 1 at 3.84 Å) [1 more B at 3.98 Å]", "Cs3": "8 S at 3.65 to 4.10 Å and 1 B at 3.83 Å [2 more B at 4.21 to 4.23 Å]", "B1, B2, B3, B4, B5 and B6": "5 B at 1.76 to 1.80 Å and 1 S at 1.85 to 1.87 Å", "B7, B8 and B9": "3 S at 1.76 to 1.87 Å", "S1, S5, S6 and S7": "2 B at 1.85 to 1.87 Å (99 to 100° apart) and 3 Cs at 3.58 to 4.07 Å", "S2 and S3": "2 B at 1.84 to 1.86 Å (99° apart) and 2 Cs at 3.53 to 3.69 Å", "S4": "1 B at 1.77 Å and 6 Cs at 3.53 to 4.10 Å", "S8 and S9": "1 B at 1.76 to 1.77 Å and 5 Cs at 3.47 to 3.85 Å"}, "lowest_mixture_of_other_formulas": [{"formula": "CsBS2", "space_group": "R-3c", "share_of_atoms": 0.716, "formation_energy_eV_per_atom": -1.04, "structure_is_by_analogy": true}, {"formula": "B6S", "space_group": "Pmna", "share_of_atoms": 0.259, "formation_energy_eV_per_atom": -0.312, "structure_is_from": "our own calculations"}, {"formula": "CsB3S5", "space_group": "P2_12_12_1", "share_of_atoms": 0.026, "formation_energy_eV_per_atom": -0.773, "structure_is_by_analogy": true}], "energy_above_that_mixture_meV_per_atom": -60}, "measured": ["Measured at an unlisted temperature: a = 10.330 Å, b = 10.369 Å, c = 10.833 Å, α = 103.64°, β = 91.91° and γ = 109.51° (Kuchinke et al., Solid State Sciences, 2003; COD 1511421). The relaxed volume is 3.1% larger. In the measured cell, the relaxed fractional coordinates put every atom within 0.07 Å of its measured place.", "Measured: volume 23.97 Å³/atom (diffraction)."], "notes_on_the_results": {"notes": ["DFT reaches this structure both by itself and after a learned potential has taken the relaxation's first steps. No distortion of lower symmetry was looked for, except any that an order of spins or orbitals brings, so the crystal may be unstable against one.", "Its formula gives only the ratio of its atoms. Judged by their distances, some form B18S18 groups.", "Through its 1 to 3 S, each B shares corners with 1 to 2 B (B–S–B 99 to 100°). That count leaves out Cs.", "The relaxed crystal is itself among the listed phases, one from the Materials Project, and the Materials Project or the COD lists a sample in its space group.", "No moments survive from a start with parallel spins.", "The band gap is direct, at the zone-boundary point k = (0.5, −0.5, 0.5). The valence bands are as high at Γ, to within 0.01 eV. Here k is in the reciprocal axes of the conventional cell."]}, "run_times": {"relaxation_and_ground_state": ["The learned potential PET-MAD, first guess at the structure, which DFT may not use (44 atoms): 13 s on 4 vCPUs (Intel Xeon).", "r²SCAN single point, 3 runs (44 atoms): from 18 s to 23 s (both of those: 12 k-points, spin-polarised) on 16 vCPUs (AMD EPYC), summing to 63 s.", "r²SCAN relaxation, 2 runs (44 atoms, 5 steps): 19 s (12 k-points) and 21 s (8 k-points) on 16 vCPUs (AMD EPYC).", "r²SCAN single point with band energies, 2 runs (44 atoms, 12 k-points): 40 s (bands at 60 k-points) and 78 s (bands at 77 k-points) on 16 vCPUs (AMD EPYC).", "Together these used 60 vCPU-minutes."]}}